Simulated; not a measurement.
{"material": "amorphous Y₀.₇P₀.₃O₁.₈ on SiGe", "family": "amorphous insulators on silicon, germanium and other cubic channels", "design": {"channel": "SiGe", "host": "Y", "guest": "P", "share": 0.3, "nitrogen": 0}, "what": "one cell of amorphous Y₀.₇P₀.₃O₁.₈", "formula": "Y25O65P11", "method": "Quenched from the melt with the learned potential PET-MAD, which also gave the vibrations, and relaxed with its cell in r²SCAN (our DFT code). The gap with vibrations is from one snapshot, so its difference from the gap at rest is noisy. A gap is at Γ. It passes over one filled level for every 20 anions, and up to as many empty ones that are spread over fewer than ten atoms. The optical permittivity is from r²SCAN in VASP.", "check_against_measurements": {"summary": "This method failed its check, against internal photoemission from one group on 12 channels and photoemission from seven groups on silicon. Between channels, a change in the insulator's conduction edge over the channel's valence edge was 0.68 eV off (root mean square), where 0.5 was allowed and predicting no change gives 0.70. A change of insulator was 0.69 eV off for electrons, against 0.64, and 0.87 for holes, against 0.92. Without silica, both were about twice as far off as predicting no change. Against internal photoemission, the conduction edges of insulators other than silica lay 0.5 eV too low on silicon, on average, and 0.5 eV too high on germanium. Barriers for holes were 0.7 eV too high on average, and Al₂O₃'s and HfO₂'s on silicon 0.9 to 2.3 eV too high. Nine of the alloy channels weren't compared, SiGe among them. The channel's gap, which the barrier for electrons subtracts, is unchecked, as are the density, the permittivity and the bonds.", "properties": {}}, "caveats": ["By our own rule, a cell is partly crystallised if its cations' strongest Bragg peak is over half a perfect crystal's. Glassy ones have 0.15 to 0.4 of it, and some lie between.", "The hybrid's gaps of these glasses can miss those of real films by about 2 eV either way. Silica's is 9.9 eV against a measured 8.9 (Afanas'ev and Stesmans, 2000)."], "quench_ps": 13.8, "partly_crystallised": false, "density_g_cm3": 4.36, "optical_permittivity_zz": 3.215, "gap_ev": {"r2scan": 4.883, "hse06": 5.906, "dielectric_dependent_pbe0": 7.22, "dielectric_dependent_pbe0_with_vibrations": 7.092}, "cations": {"P": {"anions_around": 4.0, "median_bond_angstrom": 1.544}, "Y": {"anions_around": 6.96, "median_bond_angstrom": 2.351}}, "largest_force_left_ev_angstrom": 0.038, "structure_from_learned_potential": {"lattice_angstrom": [[11.211, 0.0, 0.0], [0.0, 11.211, 0.0], [0.0, 0.0, 11.211]], "sites_fractional": [["O", 0.3347, 0.2355, 0.3043], ["P", 0.5799, 0.5844, 0.2075], ["Y", 0.4734, 0.5704, 0.8569], ["Y", 0.738, 0.4404, 0.017], ["O", 0.1872, 0.8782, 0.1406], ["O", 0.925, 0.0268, 0.1368], ["O", 0.9164, 0.3627, 0.5757], ["P", 0.0258, 0.6054, 0.1186], ["P", 0.8845, 0.8426, 0.8378], ["Y", 0.2137, 0.1489, 0.7545], ["O", 0.6954, 0.2586, 0.8455], ["O", 0.4754, 0.4794, 0.5065], ["Y", 0.963, 0.9864, 0.5968], ["Y", 0.817, 0.1348, 0.9311], ["O", 0.6991, 0.4653, 0.5232], ["O", 0.4121, 0.195, 0.0378], ["O", 0.1146, 0.6258, 0.0138], ["O", 0.18, 0.1062, 0.9641], ["Y", 0.5099, 0.8656, 0.288], ["O", 0.1366, 0.5622, 0.736], ["Y", 0.0241, 0.5023, 0.4046], ["P", 0.7112, 0.1037, 0.6161], ["O", 0.5865, 0.6543, 0.5896], ["O", 0.8223, 0.8542, 0.7166], ["O", 0.3766, 0.8821, 0.7194], ["Y", 0.3899, 0.675, 0.474], ["O", 0.2866, 0.7988, 0.9008], ["Y", 0.5311, 0.1614, 0.8909], ["O", 0.2012, 0.3343, 0.9844], ["Y", 0.362, 0.9814, 0.5439], ["O", 0.6162, 0.6436, 0.0859], ["O", 0.0144, 0.7926, 0.5899], ["Y", 0.9254, 0.2341, 0.1888], ["O", 0.6117, 0.0299, 0.6752], ["O", 0.5106, 0.7793, 0.8677], ["O", 0.6844, 0.893, 0.2152], ["O", 0.0765, 0.2986, 0.7183], ["Y", 0.0206, 0.8868, 0.0478], ["O", 0.5039, 0.8565, 0.4839], ["O", 0.137, 0.9817, 0.6983], ["O", 0.1335, 0.2033, 0.1613], ["O", 0.1185, 0.3451, 0.4903], ["Y", 0.7251, 0.3343, 0.3653], ["O", 0.3433, 0.5507, 0.9824], ["O", 0.8268, 0.8069, 0.471], ["O", 0.2978, 0.4083, 0.6869], ["P", 0.033, 0.2951, 0.5869], ["O", 0.9408, 0.5065, 0.0718], ["O", 0.4047, 0.1867, 0.7454], ["P", 0.4596, 0.178, 0.3186], ["O", 0.276, 0.9986, 0.3676], ["O", 0.0224, 0.9846, 0.4], ["Y", 0.6387, 0.8523, 0.0303], ["O", 0.8025, 0.7893, 0.9323], ["O", 0.6713, 0.4816, 0.223], ["O", 0.4509, 0.5351, 0.1977], ["O", 0.2663, 0.1611, 0.5614], ["O", 0.4425, 0.8504, 0.1065], ["O", 0.5511, 0.2732, 0.2867], ["Y", 0.0451, 0.4641, 0.8905], ["O", 0.8051, 0.1643, 0.3205], ["O", 0.9045, 0.6011, 0.5384], ["O", 0.6685, 0.2271, 0.5717], ["O", 0.5779, 0.4623, 0.7044], ["O", 0.1015, 0.5611, 0.2248], ["Y", 0.3355, 0.024, 0.0964], ["Y", 0.1644, 0.8428, 0.3482], ["Y", 0.8335, 0.9779, 0.3085], ["Y", 0.3036, 0.7019, 0.1039], ["O", 0.0127, 0.7103, 0.3859], ["P", 0.9356, 0.7258, 0.4987], ["Y", 0.1651, 0.1501, 0.3932], ["O", 0.8592, 0.4538, 0.8503], ["P", 0.2468, 0.5309, 0.6588], ["O", 0.0044, 0.7759, 0.8386], ["P", 0.133, 0.2216, 0.0244], ["O", 0.2556, 0.8108, 0.5277], ["O", 0.4151, 0.9837, 0.9116], ["P", 0.5865, 0.5183, 0.5771], ["O", 0.5466, 0.4217, 0.9625], ["O", 0.0212, 0.1648, 0.5484], ["Y", 0.7658, 0.3661, 0.7066], ["O", 0.8227, 0.1234, 0.6963], ["O", 0.9077, 0.3864, 0.3118], ["O", 0.6632, 0.0296, 0.9589], ["O", 0.4773, 0.1382, 0.4506], ["O", 0.9237, 0.9704, 0.8787], ["O", 0.3291, 0.7364, 0.3024], ["Y", 0.6643, 0.8417, 0.5905], ["O", 0.7813, 0.2703, 0.0765], ["O", 0.0036, 0.2453, 0.9818], ["O", 0.2202, 0.5562, 0.5262], ["Y", 0.3955, 0.3831, 0.0795], ["Y", 0.1771, 0.7875, 0.7123], ["P", 0.3994, 0.8615, 0.8522], ["O", 0.3433, 0.6264, 0.6941], ["O", 0.4727, 0.064, 0.2417], ["O", 0.5779, 0.6718, 0.3132], ["O", 0.7574, 0.0178, 0.5157], ["O", 0.9624, 0.7239, 0.1447], ["Y", 0.4196, 0.2834, 0.5847]]}, "structure_after_r2scan": {"lattice_angstrom": [[11.324, -0.347, -0.07], [-0.347, 11.233, 0.264], [-0.07, 0.264, 10.805]], "sites_fractional": [["O", 0.3466, 0.2515, 0.2937], ["P", 0.5687, 0.601, 0.1867], ["Y", 0.4998, 0.5808, 0.8572], ["Y", 0.7433, 0.4475, 0.9902], ["O", 0.1905, 0.875, 0.103], ["O", 0.9305, 0.0192, 0.0723], ["O", 0.965, 0.3593, 0.6096], ["P", 0.0421, 0.6065, 0.1398], ["P", 0.8274, 0.7403, 0.861], ["Y", 0.2408, 0.0979, 0.7709], ["O", 0.7164, 0.292, 0.8421], ["O", 0.4598, 0.4779, 0.5039], ["Y", 0.9449, 0.9609, 0.619], ["Y", 0.8247, 0.1588, 0.9448], ["O", 0.6805, 0.458, 0.4986], ["O", 0.4162, 0.198, 0.0372], ["O", 0.1383, 0.6219, 0.038], ["O", 0.1764, 0.1193, 0.9781], ["Y", 0.5355, 0.8736, 0.2804], ["O", 0.1495, 0.582, 0.7371], ["Y", 0.0271, 0.5006, 0.4494], ["P", 0.7311, 0.1002, 0.6398], ["O", 0.5868, 0.6507, 0.5666], ["O", 0.8031, 0.8231, 0.7443], ["O", 0.349, 0.9265, 0.6965], ["Y", 0.3926, 0.6751, 0.4579], ["O", 0.3089, 0.7958, 0.8793], ["Y", 0.535, 0.2037, 0.8791], ["O", 0.2076, 0.3454, 0.0123], ["Y", 0.3627, 0.987, 0.489], ["O", 0.5539, 0.679, 0.0614], ["O", 0.0042, 0.7779, 0.6135], ["Y", 0.9476, 0.32, 0.1923], ["O", 0.6126, 0.0494, 0.6883], ["O", 0.5217, 0.8328, 0.817], ["O", 0.6973, 0.918, 0.1987], ["O", 0.1217, 0.2495, 0.7232], ["Y", 0.0276, 0.8798, 0.9932], ["O", 0.5023, 0.8572, 0.4814], ["O", 0.093, 0.9442, 0.774], ["O", 0.1141, 0.2064, 0.1777], ["O", 0.1387, 0.3181, 0.4915], ["Y", 0.7325, 0.3026, 0.3787], ["O", 0.3542, 0.5519, 0.9681], ["O", 0.8157, 0.7915, 0.4986], ["O", 0.3023, 0.4286, 0.7146], ["P", 0.0564, 0.2655, 0.6006], ["O", 0.9518, 0.5113, 0.0857], ["O", 0.397, 0.2126, 0.7327], ["P", 0.4668, 0.2, 0.324], ["O", 0.2493, 0.0018, 0.3175], ["O", 0.0153, 0.9627, 0.392], ["Y", 0.6349, 0.8879, 0.0088], ["O", 0.7313, 0.6362, 0.8641], ["O", 0.6731, 0.5244, 0.1734], ["O", 0.4488, 0.5299, 0.2068], ["O", 0.2454, 0.1155, 0.5547], ["O", 0.4524, 0.8843, 0.1009], ["O", 0.5677, 0.2772, 0.2649], ["Y", 0.0668, 0.4787, 0.9027], ["O", 0.8625, 0.1753, 0.3105], ["O", 0.8883, 0.5847, 0.5767], ["O", 0.7334, 0.2273, 0.5798], ["O", 0.5874, 0.4672, 0.7009], ["O", 0.098, 0.5488, 0.2567], ["Y", 0.3313, 0.0307, 0.1139], ["Y", 0.1488, 0.8262, 0.3167], ["Y", 0.8636, 0.9947, 0.2603], ["Y", 0.3278, 0.7106, 0.0833], ["O", 0.994, 0.6953, 0.4089], ["P", 0.9182, 0.7114, 0.5234], ["Y", 0.1307, 0.1275, 0.3814], ["O", 0.8934, 0.4543, 0.8478], ["P", 0.2598, 0.5458, 0.6671], ["O", 0.9576, 0.7106, 0.8694], ["P", 0.1308, 0.2293, 0.0353], ["O", 0.2451, 0.8154, 0.5065], ["O", 0.3996, 0.0056, 0.8945], ["P", 0.5802, 0.5132, 0.5644], ["O", 0.5481, 0.4162, 0.9538], ["O", 0.0045, 0.1471, 0.5537], ["Y", 0.7895, 0.4053, 0.6909], ["O", 0.8335, 0.0919, 0.7371], ["O", 0.8912, 0.4115, 0.3484], ["O", 0.6556, 0.0692, 0.9589], ["O", 0.4819, 0.1903, 0.4672], ["O", 0.8125, 0.8195, 0.9723], ["O", 0.326, 0.7433, 0.2855], ["Y", 0.6486, 0.8403, 0.6128], ["O", 0.7946, 0.2908, 0.0889], ["O", 0.0107, 0.2662, 0.9816], ["O", 0.2257, 0.5498, 0.5273], ["Y", 0.3984, 0.3823, 0.0821], ["Y", 0.1824, 0.7877, 0.6979], ["P", 0.4008, 0.8898, 0.8255], ["O", 0.3569, 0.6481, 0.6817], ["O", 0.4706, 0.067, 0.2871], ["O", 0.578, 0.6837, 0.2971], ["O", 0.7631, 0.0098, 0.5399], ["O", 0.9962, 0.7288, 0.1595], ["Y", 0.3486, 0.2999, 0.5658]]}, "run_times": ["r²SCAN and HSE06 on the channel's crystal in our DFT code (8 atoms): 40 s on 16 vCPUs (AMD EPYC).", "melt, quench and vibrations of the glass with PET-MAD, 6 runs (101 atoms): 1,452 to 2,289 s each on 4 vCPUs (AMD EPYC).", "r²SCAN relaxation of the glass in our DFT code, 6 runs (101 atoms): 129 to 437 s each on 16 vCPUs (AMD EPYC).", "levels of the glass in our DFT code, once with HSE06 and twice with dielectric-dependent PBE0, 6 runs (101 atoms): 184 to 382 s each on 16 vCPUs (AMD EPYC).", "melt and quench of the insulator on the channel with PET-MAD, 10 runs (216 atoms): 576 to 1,354 s each on 16 vCPUs (AMD EPYC, Intel Xeon).", "r²SCAN relaxation of the stack in our DFT code, 10 runs (216 atoms): 161 to 466 s each on 16 vCPUs (AMD EPYC, Intel Xeon)."]}